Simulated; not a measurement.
{"formula": "BaV13O18", "space_group": "P1", "property": "band gap", "method": {"name": "HSE06, without phonons or spin–orbit coupling", "program": "dft", "known_error": "In our tests on seven magnetic oxides of Ti or V, HSE06's gap was 0.9 to 2.2 eV wider than the measured one."}, "notes": ["Whether the gap is direct is judged in the zone of the magnetic cell, which is twice as large as the crystal's primitive cell and folds its bands.", "HSE06 can hold up moments and open a false gap in a compound that is really a metal, as many with one d electron or a mixed valence are.", "The remaining notes are on the crystal's structure and ground state.", "r²SCAN+U can choose the wrong magnetic order, or give one to a crystal that really has none."], "structure": {"cell": {"a": 7.229, "b": 7.701, "c": 7.815, "alpha": 111.2, "beta": 107.12, "gamma": 107.51}, "sites": [["Ba", "1a", 0.0013, -0.0004, -0.0065], ["V", "1a", 0.0845, 0.1961, 0.51], ["V", "1a", 0.1173, 0.6837, 0.1888], ["V", "1a", 0.2285, 0.637, 0.5716], ["V", "1a", 0.3427, 0.5753, 0.9411], ["V", "1a", 0.3988, 0.0536, 0.6295], ["V", "1a", 0.4435, 0.5144, 0.3136], ["V", "1a", 0.5091, 0.0128, 0.9999], ["V", "1a", 0.5729, 0.4906, 0.6805], ["V", "1a", 0.6104, 0.9571, 0.3686], ["V", "1a", 0.6592, 0.4191, 0.0528], ["V", "1a", 0.7688, 0.3697, 0.4241], ["V", "1a", 0.8894, 0.3271, 0.8091], ["V", "1a", 0.9351, 0.8123, 0.4885], ["O", "1a", 0.0629, 0.4596, 0.6734], ["O", "1a", 0.1131, 0.9462, 0.3636], ["O", "1a", 0.1755, 0.4349, 0.0534], ["O", "1a", 0.2197, 0.8963, 0.7361], ["O", "1a", 0.2742, 0.385, 0.4345], ["O", "1a", 0.3358, 0.8364, 0.0984], ["O", "1a", 0.3885, 0.336, 0.7829], ["O", "1a", 0.3991, 0.7746, 0.441], ["O", "1a", 0.4836, 0.2676, 0.1668], ["O", "1a", 0.5024, 0.7275, 0.8227], ["O", "1a", 0.6085, 0.2255, 0.5474], ["O", "1a", 0.6233, 0.6821, 0.221], ["O", "1a", 0.6854, 0.1609, 0.894], ["O", "1a", 0.737, 0.6357, 0.5698], ["O", "1a", 0.7874, 0.1029, 0.2658], ["O", "1a", 0.8344, 0.5765, 0.9442], ["O", "1a", 0.9015, 0.0694, 0.6247], ["O", "1a", 0.9487, 0.5416, 0.3243]], "relaxed_in": "r²SCAN+U (U = 1 eV on V)", "starting_structure": "a calculated one from the Materials Project"}, "values": {"band_gap_eV": 1.31, "gap_type": "direct", "least_direct_gap_eV": 1.31, "sizes_of_the_largest_moments_within_atomic_spheres_μB": {"V": 2.02}}, "ground_state": {"method": "r²SCAN+U", "program": "dft", "energy_above_hull_meV_per_atom": 2, "band_gap_eV": 0.47, "magnetic_order": "antiferromagnetic"}, "run_times": {"this_property": ["HSE06 single point with band energies (64 atoms, 8 k-points, bands at 5 k-points, spin-polarised): 7.8 min on 32 vCPUs (AMD EPYC)."]}}